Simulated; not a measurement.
{"formula": "P4O10", "space_group": "R3c", "property": "relaxed structure and ground state", "method": {"name": "revPBE+D3", "program": "dft", "in_general": "The crystal is relaxed with density functional theory in a plane-wave PAW code, using revPBE+D3, with spin. That is revPBE, a GGA functional, with the D3(BJ) correction for dispersion forces. DFT starts from a learned potential's guess (PET-MAD or PET-OMat) where that lies near the starting structure, and from the starting structure too where the guess goes far. A few collinear magnetic orders are tried wherever a moment survives, and the relaxation keeps the starting symmetry unless such an order lowers it. All this is at 0 K, for perfectly ordered crystals, without zero-point energy, spin–orbit coupling or a Hubbard U."}, "notes": ["Its formula, as written here, counts as 2 formula units."], "structure": {"cell": {"a": 10.053, "c": 13.663}, "sites": [["P", "6a", 0, 0, 0], ["P", "18b", 0.0029, 0.164, 0.1696], ["O", "6a", 0, 0, 0.3937], ["O", "18b", 0.0053, 0.1482, 0.0514], ["O", "18b", 0.0047, 0.3011, 0.2052], ["O", "18b", 0.147, 0.0028, 0.7027]], "relaxed_in": "revPBE+D3", "starting_structure": "a measured one from the Crystallography Open Database", "before_relaxation": {"space_group": "R3c", "cell": {"a": 10.229, "c": 13.526}, "sites": [["P", "6a", 0, 0, 0], ["P", "18b", 0.0152, 0.1641, 0.1688], ["O", "6a", 0, 0, 0.3883], ["O", "18b", 0.0169, 0.1468, 0.0515], ["O", "18b", 0.0275, 0.2974, 0.207], ["O", "18b", 0.1417, 0.0169, 0.7004]]}}, "values": {"volume_Å3_per_atom": 14.24, "density_g_per_cm3": 2.37, "formation_energy_eV_per_atom": -1.808, "band_gap_eV": 5.61, "least_direct_gap_eV": 5.64, "magnetic_order": "none"}, "measured": ["Measured at an unlisted temperature: a = 10.229 Å and c = 13.526 Å (Cruickshank, Acta Crystallographica 17, 677, 1964; COD 2310555). The relaxed volume is 2.4% smaller. In the measured cell, the relaxed fractional coordinates put every atom within 0.26 Å of its measured place. One P atom's 4 nearest O in the measured crystal lie at a mean of 1.53 Å, and in the relaxed one the same atoms lie at a mean of 1.58 Å. Either the calculation or the measurement may be at fault, since published coordinates are often much less sure than the cell."], "notes_on_the_results": {"notes": ["Relaxed P₄O₁₀ (its formula unit is taken as P₂O₅): space group R3c, 28 atoms in the primitive cell, 14.24 Å³ per atom, 2.37 g/cm³", "Neighbours: P1 has 4 O (1 at 1.45 and 3 at 1.62 Å). P2 has 4 O (1 at 1.45 and 3 at 1.62 Å). O1 has 1 P at 1.45 Å. O2 has 2 P at 1.62 Å (122° apart). O3 has 1 P at 1.45 Å. O4 has 2 P at 1.62 Å (122° apart).", "The strongest bonds, judged by their lengths, form separate P₄O₁₀ groups, and the shortest contact between those is O–O at 2.97 Å.", "DFT ends in this structure both from the starting structure and from a learned potential's guess.", "Formation energy: −1.808 eV per atom, from black P (space group Cmce; measured enthalpies usually start from red P or else from white P, which lies higher) and O₂ molecules.", "Magnetism: no moments survive from a start with parallel spins.", "Band gap (revPBE+D3): 5.61 eV, indirect, from a point near k = (0.33, 0.33, 0) to Γ. The least direct gap is 5.64 eV, at Γ. Here k is in the reciprocal axes of the conventional cell."]}, "run_times": {"this_calculation": ["revPBE+D3 single point, 2 runs (28 atoms, 3×3×3 k-mesh, spin-polarised): 11 to 12 s each on 4 vCPUs (AMD EPYC).", "revPBE+D3 relaxation, 3 runs (28 atoms, 3×3×3 k-mesh): from 31 s (5 steps) to 49 s (9 steps) on 4 vCPUs (Intel Xeon), summing to 1.9 min.", "revPBE+D3 relaxation (28 atoms, 108 k-points, 2 steps): 7 s on 16 vCPUs (AMD EPYC).", "revPBE+D3 single point with band energies, 2 runs (28 atoms, 3×3×3 k-mesh): 34 s (bands at 18 k-points) and 37 s (bands at 24 k-points) on 4 vCPUs (Intel Xeon).", "s-dftd3, D3 dispersion energies at several volumes (28 atoms): 1 s on 4 vCPUs (Intel Xeon).", "Together these used 16 vCPU-minutes."]}}